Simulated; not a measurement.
{"formula": "Rb2GdYSe4", "space_group": "P-3m1", "property": "magnetic ordering temperature, exchange couplings and magnons", "method": {"name": "r²SCAN+rVV10 fit to collinear orders' energies, with a classical Monte Carlo", "program": "The DFT code and UppASD 6.0.2", "known_error": "Our tests had too few crystals with such spins to give its error."}, "notes": ["These values belong to the calculated collinear order, which may well not be the real one, and another order would have others.", "The couplings are from the energies of collinear orders, with the relaxed crystal held. 14 runs were made, in cells of up to 32 atoms. The k-meshes have 12 to 36 points.", "The model leaves out anisotropy, which can hold a collinear order against a small gain.", "The Curie–Weiss temperature is much rougher than an ordering temperature, and can have the wrong sign where couplings compete.", "A coupling's neighbours are the number of such pairs that an atom of its first site has, on average.", "With the same couplings, quantum spins S would have mean-field and Curie–Weiss temperatures (S + 1)/S times as large as these classical ones.", "The model leaves out the spins' dipolar energy, which matters where they order at a few kelvin.", "The remaining notes are on the crystal's structure and ground state.", "The gap in r²SCAN+rVV10 is typically 20 to 30% too narrow, by our tests.", "r²SCAN+rVV10 can choose the wrong magnetic order, or give one to a crystal that really has none."], "caution": "Some of these results are doubtful; see the notes after them.", "values": {"neel_temperature_K": null, "mean_field_temperature_K": null, "curie_weiss_temperature_K": -10, "model_keeps_the_order": false, "magnon_bandwidth_meV": null, "mean_spins_with_what_they_induce_μB": {"Gd": 7.0}, "chief_couplings": [{"pair": "Gd–Gd", "distance_Å": 4.21, "neighbours": 6, "spins": "67% opposed", "J_meV": -0.44}]}, "structure": {"cell": {"a": 4.215, "c": 15.823}, "sites": [["Rb", "2d", "1/3", "2/3", 0.2509], ["Gd", "1a", 0, 0, 0], ["Y", "1b", 0, 0, 0.5], ["Se", "2d", "1/3", "2/3", 0.5983], ["Se", "2d", "1/3", "2/3", 0.8999]], "relaxed_in": "r²SCAN+rVV10", "starting_structure": "a calculated one from the Open Quantum Materials Database"}, "ground_state": {"method": "r²SCAN+rVV10", "program": "dft", "energy_above_hull_meV_per_atom": 2, "magnetic_order": "antiferromagnetic"}, "notes_on_the_results": {"notes": ["They are fitted to E = −Σ J e·e over pairs of unit vectors, so a positive J favours parallel spins. There are 4 couplings, out to 15.8 Å, which take in those of longer bonds. Of the couplings, 3 are too small to tell from none, and taken as none. The fit misses the energies by 0.04 meV per spin, where those energies span 1.8 meV per spin. So large a misfit could hide weak couplings that matter, so the results are rough.", "All of one atom's couplings add up to: Gd +0.88 meV. In such a sum each counts as positive where it favours this order. In the model, parallel spins lie 1.8 meV per spin above this order, with the structure held.", "Cooled in UppASD, the model ends in a spiral or canted state, 0.22 meV per spin below this order. That gain is 33.3% of the cooled state's energy. In that state the Gd–Gd pairs at 4.21 Å that are parallel in this order have a mean cosine of −0.50, and the Gd–Gd pairs at 4.21 Å that are opposed in this order have a mean cosine of −0.50.", "In a classical Monte Carlo (UppASD) the cooled state orders at 1.6 K, against 5.1 K in mean field. Since that state isn't the collinear order that was calculated, neither of its temperatures is given as a value. In one direction its order has next to no stiffness, since its layers or chains are hardly coupled or since couplings cancel, and a lone layer or chain of such spins never quite orders. So the Monte Carlo's figure is only an estimate: the temperature at which the order spreads across the finite sample that was simulated, or across one of its layers. Whether and where the real crystal orders would depend on its anisotropy and on quantum fluctuations, which are left out."]}, "run_times": {"this_property": ["r²SCAN+rVV10 single point, 12 runs (spin-polarised): from 7 s to 46 s (both of those: 16 atoms, 36 k-points) on 16 vCPUs, summing to 5.0 min.", "r²SCAN+rVV10 single point, 2 runs (16 atoms, 36 k-points, spin-polarised): 26 to 31 s each on 4 vCPUs (Intel Xeon).", "UppASD, classical Heisenberg Monte Carlo temperature scan with the model's ground state (2 spins and 6 couplings per cell, supercells of some thousands of spins): 64 s on 16 vCPUs (AMD EPYC).", "Together these used 1.7 vCPU-hours."]}}